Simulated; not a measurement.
{"formula": "Be2(BO3)(OH)", "space_group": "Pbca", "property": "the electronic and static permittivities, Born charges and optical vibrations at Γ", "method": {"name": "the dielectric response, starting from the crystal as relaxed in r²SCAN", "program": "our DFT code", "run_in": "r²SCAN", "as_run": ["Our DFT code calculated the response to a field and the vibrations at Γ by perturbation theory in r²SCAN, for the relaxed crystal."], "by_quantity": ["birefringence: r²SCAN, of the electrons alone, at long wavelengths; in size", "refractive index: r²SCAN, of the electrons alone, at long wavelengths"], "in_general": "Perturbation theory gives the electronic permittivity and, except in most magnets, the Born charges. Where it can't take the ground state's functional, another stands in. Harmonic vibrations give the ions' part. Against measurements, r²SCAN's electronic permittivity was typically 5% off (HSE06's 2%), at worst 31% high or 66% low, and the top frequency 3%. Across 120 crystals, r²SCAN's static permittivity was typically 4% off below 20, and 21% above. Our DFT code gives the electrons' response and force constants. A repeat uses VASP. Our own scripts take slopes where runs give only forces or Berry phases, impose symmetry and sum rules, find the modes, and apply Gonze and Lee's formulas."}, "notes": ["Our DFT code calculated the response to a field and the vibrations at Γ by perturbation theory in r²SCAN, for the relaxed crystal."], "structure": {"cell": {"a": 4.426, "b": 9.762, "c": 12.139}, "sites": [["Be", "8c", 0.2227, 0.2365, 0.068], ["Be", "8c", 0.24, 0.0015, 0.1889], ["H", "8c", 0.0396, 0.186, 0.7237], ["B", "8c", 0.2267, 0.1057, 0.3933], ["O", "8c", 0.0825, 0.6, 0.1026], ["O", "8c", 0.1173, 0.687, 0.4658], ["O", "8c", 0.1187, 0.5368, 0.3125], ["O", "8c", 0.2051, 0.1618, 0.6746]], "relaxed_in": "r²SCAN", "starting_structure": "a calculated one from the Materials Project"}, "values": {"electronic_permittivity": 2.54, "static_permittivity": 4.7, "refractive_index": 1.594, "birefringence": 0.074, "lowest_optical_vibration_at_Γ_in_cm⁻¹": 89, "highest_vibration_at_Γ_without_the_longitudinal_shift_in_cm⁻¹": 3600, "highest_vibration_at_Γ_with_the_longitudinal_shift_in_cm⁻¹": 3600}, "notes_on_the_results": {"notes": ["Electronic permittivity ε∞, with the ions held: 2.66 along a, 2.43 along b and 2.53 along c, with a mean of 2.54. Well below the gap and above the vibrations, the mean gives a refractive index of 1.594, and the birefringence is 0.074.", "Born charges in e, as means over directions, with their range over an element's sites: Be +1.85 to +1.86, H +0.53, B +2.08, O −1.63 to −1.44.", "Static permittivity, with the ions free and the cell held: 4.99 along a, 4.39 along b and 4.68 along c, with a mean of 4.69. Of the 2.15 that the ions add to the mean, 0.45 comes from the vibration at 764 cm⁻¹ (kinetic energy 77% Be and 19% O) and 0.25 from that at 738 cm⁻¹ (63% Be and 34% O). The polar vibrations' mean frequency, weighted by what each adds and taken over inverse squares, is 713 cm⁻¹. That leaves out those under 285 cm⁻¹, which together add only 0.07.", "Optical vibrations at Γ, without the longitudinal shift, run from 89 to 3600 cm⁻¹, and number 189. The lowest one's kinetic energy is 73% O, 15% Be and 12% B, and the highest one's 94% H. With the field that a long polar wave brings, the highest frequency in any direction is 3600 cm⁻¹."]}, "run_times": {"this_calculation": ["Our DFT code, r²SCAN DFPT Γ-point phonons, permittivity and Born charges with their ground state (64 atoms, 20 k-points, further k-points of its own for the field's response): 1.9 min on 16 vCPUs (AMD EPYC)."]}}